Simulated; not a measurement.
{"formula": "Rh2SiAs", "space_group": "Pmn2_1", "property": "electric field gradients and quadrupole couplings", "method": {"name": "r²SCAN", "program": "dft", "known_error": "In our tests on 74 crystals, 83 quadrupole couplings of various elements lay typically 10% from the measured ones, and within 25% four times in five, though small ones can be far off."}, "notes": ["The gradients are for atoms at rest. Vzz is the tensor's principal value of largest size. A coupling is the size of eQVzz/h, for the isotope's tabulated quadrupole moment Q (Stone, IAEA, INDC(NDS)-0833, 2021). A site's number counts its element's sites in the structure's order."], "caution": "Some of these results are doubtful; see the notes after them.", "values": {"sites": {"Rh1": {"Vzz_1e21_V_per_m2": 3.52, "asymmetry": 0.55}, "Rh2": {"Vzz_1e21_V_per_m2": -3.3, "asymmetry": 0.47}, "Si": {"Vzz_1e21_V_per_m2": 3.44, "asymmetry": 0.92}, "As": {"Vzz_1e21_V_per_m2": -9.53, "asymmetry": 0.61, "Vzz_axis": "at 17° to its shortest bond (to Rh)", "isotope": "75As", "quadrupole_coupling_size_MHz": 71.7, "highest_NQR_line_MHz": 38.0}}}, "structure": {"cell": {"a": 3.508, "b": 5.496, "c": 6.099}, "sites": [["Rh", "2a", 0, 0.2471, 0], ["Rh", "2a", 0, 0.7556, 0.1006], ["Si", "2a", 0, 0.0563, 0.3847], ["As", "2a", 0, 0.5702, 0.7261]], "relaxed_in": "r²SCAN", "starting_structure": "a calculated one from the Open Quantum Materials Database"}, "ground_state": {"method": "r²SCAN", "program": "dft", "energy_above_hull_meV_per_atom": 40, "magnetic_order": "none"}, "notes_on_the_results": {"notes": ["By Löwdin's projections, As's p orbital along the axis of Vzz holds 1.20 electrons, and the two across it 1.10 each on average. These counts move charge from anions to cations, so they compare only between sites with like neighbours, and to about 0.03 electron. In our tests an imbalance of under 0.2 electron followed the gradient poorly.", "At Rh1, Rh2 and Si, a coarser mesh of k-points may change the gradient by up to a quarter, or by 0.04 × 10²¹ V/m² where it is small.", "Where the asymmetry is near 1, Vzz's sign and axis say little."]}, "run_times": {"this_property": ["r²SCAN single point with electric field gradients, 2 runs (8 atoms): 28 s (1,584 k-points) and 2.5 min (3,300 k-points) on 16 vCPUs (Intel Xeon).", "r²SCAN single point (8 atoms, 756 k-points): 58 s on 4 vCPUs (Intel Xeon).", "Together these used 51 vCPU-minutes."]}}